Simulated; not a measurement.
{"material": "amorphous Ta₀.₆Nb₀.₄O₂.₅ on Si₃Ge", "family": "amorphous insulators on silicon, germanium and other cubic channels", "design": {"channel": "Si3Ge", "host": "Ta", "guest": "Nb", "share": 0.4, "nitrogen": 0}, "what": "one cell of amorphous Ta₀.₆Nb₀.₄O₂.₅", "formula": "Nb11Ta17O70", "method": "Quenched from the melt with the learned potential PET-MAD, which also gave the vibrations, and relaxed with its cell in r²SCAN (our DFT code). The gap with vibrations is from one snapshot, so its difference from the gap at rest is noisy. A gap is at Γ. It passes over one filled level for every 20 anions, and up to as many empty ones that are spread over fewer than ten atoms. The optical permittivity is from r²SCAN in VASP.", "check_against_measurements": {"summary": "This method failed its check, against internal photoemission from one group on 12 channels and photoemission from seven groups on silicon. Between channels, a change in the insulator's conduction edge over the channel's valence edge was 0.68 eV off (root mean square), where 0.5 was allowed and predicting no change gives 0.70. A change of insulator was 0.69 eV off for electrons, against 0.64, and 0.87 for holes, against 0.92. Without silica, both were about twice as far off as predicting no change. Against internal photoemission, the conduction edges of insulators other than silica lay 0.5 eV too low on silicon, on average, and 0.5 eV too high on germanium. Barriers for holes were 0.7 eV too high on average, and Al₂O₃'s and HfO₂'s on silicon 0.9 to 2.3 eV too high. Nine of the alloy channels weren't compared, SiGe among them. The channel's gap, which the barrier for electrons subtracts, is unchecked, as are the density, the permittivity and the bonds.", "properties": {}}, "caveats": ["By our own rule, a cell is partly crystallised if its cations' strongest Bragg peak is over half a perfect crystal's. Glassy ones have 0.15 to 0.4 of it, and some lie between.", "The hybrid's gaps of these glasses can miss those of real films by about 2 eV either way. Silica's is 9.9 eV against a measured 8.9 (Afanas'ev and Stesmans, 2000)."], "quench_ps": 13.8, "partly_crystallised": false, "density_g_cm3": 5.613, "optical_permittivity_zz": 3.961, "gap_ev": {"r2scan": 3.711, "hse06": 4.75, "dielectric_dependent_pbe0": 5.538, "dielectric_dependent_pbe0_with_vibrations": 5.533}, "cations": {"Nb": {"anions_around": 5.636, "median_bond_angstrom": 1.981}, "Ta": {"anions_around": 5.588, "median_bond_angstrom": 1.944}}, "largest_force_left_ev_angstrom": 0.058, "structure_from_learned_potential": {"lattice_angstrom": [[11.597, 0.0, 0.0], [0.0, 11.597, 0.0], [0.0, 0.0, 11.597]], "sites_fractional": [["Nb", 0.8446, 0.5185, 0.7383], ["O", 0.1893, 0.6413, 0.5296], ["O", 0.6765, 0.1915, 0.2258], ["O", 0.7902, 0.9619, 0.9566], ["Nb", 0.5643, 0.1855, 0.071], ["Ta", 0.8731, 0.2341, 0.0273], ["O", 0.0852, 0.4489, 0.4906], ["Ta", 0.2463, 0.503, 0.843], ["O", 0.8503, 0.678, 0.6785], ["O", 0.9338, 0.5467, 0.8619], ["O", 0.9275, 0.3707, 0.7168], ["Ta", 0.4953, 0.4686, 0.3838], ["O", 0.8149, 0.1218, 0.6583], ["O", 0.9257, 0.8853, 0.1508], ["O", 0.8975, 0.1638, 0.8646], ["Ta", 0.2156, 0.1579, 0.6183], ["Ta", 0.6915, 0.9256, 0.4194], ["O", 0.3464, 0.1936, 0.7159], ["Nb", 0.9353, 0.4274, 0.4405], ["O", 0.5392, 0.7846, 0.7693], ["O", 0.9305, 0.1272, 0.132], ["O", 0.5905, 0.974, 0.285], ["O", 0.3676, 0.7782, 0.6197], ["O", 0.0937, 0.7863, 0.9564], ["O", 0.4588, 0.1733, 0.9467], ["Nb", 0.7828, 0.6623, 0.494], ["O", 0.8529, 0.2959, 0.4814], ["O", 0.3004, 0.5438, 0.6825], ["Ta", 0.6213, 0.6585, 0.2494], ["Nb", 0.0404, 0.6487, 0.9565], ["Nb", 0.4118, 0.9386, 0.5398], ["O", 0.3898, 0.9817, 0.8413], ["O", 0.5189, 0.5566, 0.7711], ["O", 0.359, 0.9704, 0.2034], ["Nb", 0.2521, 0.475, 0.5233], ["Nb", 0.5528, 0.4087, 0.8597], ["O", 0.5522, 0.2805, 0.7693], ["Ta", 0.0284, 0.2729, 0.8023], ["O", 0.4923, 0.7602, 0.2496], ["O", 0.0119, 0.3052, 0.9609], ["Ta", 0.957, 0.0184, 0.2523], ["O", 0.1283, 0.1501, 0.767], ["O", 0.4894, 0.0312, 0.6412], ["O", 0.6311, 0.0575, 0.8041], ["O", 0.9915, 0.5884, 0.116], ["O", 0.1577, 0.3775, 0.8015], ["Ta", 0.4979, 0.9019, 0.1614], ["O", 0.8305, 0.9505, 0.3363], ["O", 0.1226, 0.6209, 0.7814], ["O", 0.4234, 0.0642, 0.4136], ["O", 0.5409, 0.3128, 0.3988], ["O", 0.7625, 0.8478, 0.5467], ["Ta", 0.4982, 0.6566, 0.6535], ["O", 0.2096, 0.1338, 0.4439], ["Ta", 0.9284, 0.839, 0.6174], ["Ta", 0.4711, 0.1233, 0.7877], ["O", 0.9584, 0.9809, 0.5459], ["O", 0.4594, 0.8152, 0.0201], ["O", 0.96, 0.3883, 0.2846], ["O", 0.6729, 0.086, 0.454], ["O", 0.8568, 0.9115, 0.7487], ["O", 0.9299, 0.733, 0.4855], ["O", 0.7376, 0.5792, 0.162], ["O", 0.7113, 0.7509, 0.3581], ["O", 0.3258, 0.4516, 0.3807], ["Ta", 0.2651, 0.0206, 0.3402], ["O", 0.2566, 0.3271, 0.5746], ["Nb", 0.7874, 0.0454, 0.8063], ["Nb", 0.9152, 0.1472, 0.5305], ["O", 0.6413, 0.6607, 0.5903], ["Ta", 0.8815, 0.5047, 0.1901], ["O", 0.7114, 0.4665, 0.809], ["Ta", 0.5692, 0.158, 0.336], ["O", 0.5036, 0.5327, 0.2362], ["O", 0.3864, 0.4352, 0.8876], ["O", 0.8715, 0.7204, 0.9737], ["Ta", 0.4212, 0.8273, 0.8659], ["O", 0.7222, 0.1901, 0.9951], ["O", 0.1788, 0.5508, 0.9814], ["O", 0.5404, 0.864, 0.48], ["O", 0.0446, 0.2119, 0.5919], ["O", 0.8304, 0.5083, 0.5548], ["O", 0.6693, 0.7936, 0.1309], ["O", 0.9522, 0.1304, 0.3696], ["O", 0.0863, 0.817, 0.6649], ["O", 0.265, 0.0075, 0.6194], ["O", 0.5775, 0.3597, 0.0079], ["Nb", 0.2081, 0.711, 0.6694], ["O", 0.8657, 0.5625, 0.3537], ["O", 0.1163, 0.9941, 0.265], ["Ta", 0.8086, 0.8374, 0.0535], ["O", 0.4469, 0.5497, 0.5246], ["O", 0.4644, 0.1871, 0.2034], ["O", 0.2774, 0.8936, 0.4273], ["O", 0.8384, 0.3775, 0.093], ["O", 0.6398, 0.5577, 0.394], ["O", 0.5711, 0.0221, 0.0693], ["O", 0.311, 0.7169, 0.8283]]}, "structure_after_r2scan": {"lattice_angstrom": [[11.559, -0.252, 0.41], [-0.252, 11.42, 0.173], [0.41, 0.173, 11.719]], "sites_fractional": [["Nb", 0.8429, 0.5229, 0.7474], ["O", 0.1854, 0.6418, 0.5175], ["O", 0.6757, 0.1931, 0.2155], ["O", 0.8002, 0.9776, 0.9588], ["Nb", 0.5603, 0.1853, 0.0716], ["Ta", 0.8732, 0.2383, 0.0254], ["O", 0.0904, 0.4442, 0.497], ["Ta", 0.2545, 0.5114, 0.8413], ["O", 0.8514, 0.6875, 0.6979], ["O", 0.9271, 0.547, 0.867], ["O", 0.9238, 0.3806, 0.7114], ["Ta", 0.4938, 0.4622, 0.3758], ["O", 0.8108, 0.1307, 0.6546], ["O", 0.9295, 0.8969, 0.1492], ["O", 0.8931, 0.1737, 0.8583], ["Ta", 0.2201, 0.1569, 0.6298], ["Ta", 0.6827, 0.9215, 0.4185], ["O", 0.3484, 0.1871, 0.7251], ["Nb", 0.9412, 0.4393, 0.4452], ["O", 0.5379, 0.769, 0.7651], ["O", 0.9343, 0.1349, 0.1296], ["O", 0.5901, 0.9674, 0.2857], ["O", 0.3591, 0.7826, 0.6402], ["O", 0.1312, 0.7867, 0.955], ["O", 0.4499, 0.1568, 0.9548], ["Nb", 0.776, 0.6631, 0.4797], ["O", 0.8606, 0.3018, 0.4827], ["O", 0.3033, 0.5605, 0.6715], ["Ta", 0.63, 0.6564, 0.2408], ["Nb", 0.0472, 0.6596, 0.9484], ["Nb", 0.4108, 0.9448, 0.5511], ["O", 0.381, 0.959, 0.8434], ["O", 0.512, 0.5337, 0.7485], ["O", 0.3601, 0.9532, 0.2192], ["Nb", 0.2564, 0.475, 0.5218], ["Nb", 0.5432, 0.3987, 0.8579], ["O", 0.5548, 0.2708, 0.7725], ["Ta", 0.0282, 0.2854, 0.7899], ["O", 0.495, 0.7478, 0.253], ["O", 0.0088, 0.3166, 0.9484], ["Ta", 0.9623, 0.029, 0.254], ["O", 0.1252, 0.1535, 0.7719], ["O", 0.4937, 0.0327, 0.6443], ["O", 0.6219, 0.0489, 0.815], ["O", 0.9989, 0.606, 0.1122], ["O", 0.1557, 0.3954, 0.7755], ["Ta", 0.499, 0.8935, 0.1654], ["O", 0.8312, 0.9621, 0.3389], ["O", 0.1266, 0.6386, 0.778], ["O", 0.4201, 0.0575, 0.4184], ["O", 0.5391, 0.307, 0.3962], ["O", 0.7557, 0.8422, 0.5405], ["Ta", 0.4871, 0.6491, 0.6481], ["O", 0.2075, 0.1224, 0.4575], ["Ta", 0.9134, 0.8349, 0.6188], ["Ta", 0.4631, 0.1106, 0.8005], ["O", 0.9532, 0.9874, 0.5438], ["O", 0.4677, 0.8094, 0.0236], ["O", 0.9799, 0.4089, 0.289], ["O", 0.6612, 0.0822, 0.4499], ["O", 0.8389, 0.9189, 0.7439], ["O", 0.9256, 0.7365, 0.4837], ["O", 0.7545, 0.5865, 0.1563], ["O", 0.7124, 0.7558, 0.348], ["O", 0.3241, 0.4496, 0.3748], ["Ta", 0.2588, 0.0083, 0.3545], ["O", 0.2704, 0.3247, 0.5747], ["Nb", 0.7807, 0.055, 0.8032], ["Nb", 0.9279, 0.1502, 0.5296], ["O", 0.6367, 0.6517, 0.5814], ["Ta", 0.8929, 0.5087, 0.1915], ["O", 0.7016, 0.4689, 0.8207], ["Ta", 0.5685, 0.1537, 0.333], ["O", 0.5172, 0.5222, 0.2261], ["O", 0.3738, 0.4191, 0.8867], ["O", 0.8943, 0.7439, 0.9594], ["Ta", 0.4244, 0.8063, 0.8749], ["O", 0.7189, 0.2031, 0.9918], ["O", 0.1592, 0.5337, 0.9704], ["O", 0.5323, 0.8524, 0.4908], ["O", 0.0494, 0.2175, 0.6014], ["O", 0.834, 0.5214, 0.558], ["O", 0.6759, 0.7964, 0.1251], ["O", 0.9646, 0.1449, 0.3658], ["O", 0.0731, 0.8224, 0.6494], ["O", 0.2655, 0.0027, 0.6333], ["O", 0.5574, 0.3537, 0.0097], ["Nb", 0.1966, 0.7208, 0.6466], ["O", 0.8626, 0.5675, 0.3511], ["O", 0.1169, 0.9906, 0.2758], ["Ta", 0.8222, 0.8494, 0.0495], ["O", 0.4406, 0.5495, 0.5114], ["O", 0.4613, 0.179, 0.21], ["O", 0.2654, 0.8837, 0.4497], ["O", 0.8478, 0.3759, 0.1061], ["O", 0.639, 0.5557, 0.3857], ["O", 0.5736, 0.0203, 0.071], ["O", 0.3321, 0.6721, 0.8618]]}, "run_times": ["r²SCAN and HSE06 on the channel's crystal in our DFT code (8 atoms): 120 s on 16 vCPUs (Intel Xeon).", "melt, quench and vibrations of the glass with PET-MAD, 6 runs (98 atoms): 1,461 to 2,230 s each on 4 vCPUs (AMD EPYC).", "r²SCAN relaxation of the glass in our DFT code, 6 runs (98 atoms): 199 to 407 s each on 16 vCPUs (AMD EPYC).", "levels of the glass in our DFT code, once with HSE06 and twice with dielectric-dependent PBE0, 6 runs (98 atoms): 219 to 662 s each on 16 vCPUs (AMD EPYC, Intel Xeon).", "melt and quench of the insulator on the channel with PET-MAD, 10 runs (216 atoms): 791 to 1,218 s each on 16 vCPUs (AMD EPYC, Intel Xeon).", "r²SCAN relaxation of the stack in our DFT code, 10 runs (216 atoms): 225 to 637 s each on 16 vCPUs (AMD EPYC, Intel Xeon)."]}